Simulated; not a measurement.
{"formula": "Sc8Si3Te4Se", "space_group": "R-3m", "property": "electric field gradients and quadrupole couplings", "method": {"name": "r²SCAN", "program": "dft", "known_error": "In our tests on 74 crystals, 83 quadrupole couplings of various elements lay typically 10% from the measured ones, and within 25% four times in five, though small ones can be far off."}, "notes": ["The gradients are for atoms at rest. Vzz is the tensor's principal value of largest size. A coupling is the size of eQVzz/h, for the isotope's tabulated quadrupole moment Q (Stone, IAEA, INDC(NDS)-0833, 2021). A site's number counts its element's sites in the structure's order.", "Spin–orbit coupling is left out, which can move the gradients at and beside Te. In our tests it moved some heavy elements' by next to nothing, and Bi's in Bi₂Se₃ by over half."], "caution": "Some of these results are doubtful; see the notes after them.", "values": {"sites": {"Sc1": {"Vzz_1e21_V_per_m2": 0.05, "asymmetry": 0.0, "Vzz_axis": "along c", "isotope": "45Sc", "quadrupole_coupling_size_MHz": 0.285, "highest_NQR_line_MHz": 0.061}, "Sc2": {"Vzz_1e21_V_per_m2": 2.05, "asymmetry": 0.25, "Vzz_axis": "along its bonds to Se and Te", "isotope": "45Sc", "quadrupole_coupling_size_MHz": 10.9, "highest_NQR_line_MHz": 2.32}, "Si": {"Vzz_1e21_V_per_m2": 0.28, "asymmetry": 0.49}, "Te1": {"Vzz_1e21_V_per_m2": 3.49, "asymmetry": 0.0}, "Te2": {"Vzz_1e21_V_per_m2": 4.21, "asymmetry": 0.8}, "Se": {"Vzz_1e21_V_per_m2": -0.92, "asymmetry": 0.0}}}, "structure": {"cell": {"a": 7.986, "c": 20.032}, "sites": [["Sc", "6c", 0, 0, 0.239], ["Sc", "18h", 0.1617, 0.8383, 0.0948], ["Si", "9d", 0.5, 0, 0.5], ["Te", "3a", 0, 0, 0], ["Te", "9e", 0.5, 0, 0], ["Se", "3b", 0, 0, 0.5]], "relaxed_in": "r²SCAN", "starting_structure": "a calculated one from the Alexandria database"}, "ground_state": {"method": "r²SCAN", "program": "dft", "energy_above_hull_meV_per_atom": 7, "magnetic_order": "none"}, "notes_on_the_results": {"notes": ["At Si, Te1, Te2 and Se, a coarser mesh of k-points may change the gradient by up to a quarter, or by 0.04 × 10²¹ V/m² where it is small.", "Where the asymmetry is near 1, Vzz's sign and axis say little."]}, "run_times": {"this_property": ["r²SCAN single point with electric field gradients, 2 runs (16 atoms): 13 s (320 k-points) and 15 s (8×8×8 k-mesh) on 16 vCPUs (AMD EPYC)."]}}